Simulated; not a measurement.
{"material": "amorphous SiO₂/largely crystalline HfO₂ with an oxide layer of 75% Ce and 25% Eu", "family": "dipole layers between amorphous silica and largely crystalline hafnia", "design": {"dopant": "Eu", "codopant": "Ce", "share": 75}, "added_cations_1e14_per_cm2": {"Ce": 5.44, "Eu": 1.81}, "method": "Learned potentials made this structure. NEP89 quenched the two films, and PET-MAD relaxed them, and then, with every mass set to 25 u, melted the middle of the stack at 5000 K, held it at 3200 K for 4.5 ps, cooled it to 1400 K in 9 ps and then to 100 K, and relaxed it. r²SCAN in VASP at 420 eV (PAW, Γ point, dipole correction) then relaxed it for up to 12 steps, towards 0.12 eV/Å. Atoms tagged 0 stayed where the potentials put them, and those tagged 2 moved as one body. A threshold shift is the vacuum step of a blank, which is the same stack with a layer of HfO₂, less this stack's. The learned potential is poor for open 4f shells, so it melted Y in place of Eu, and only the DFT relaxation tells the two apart. There Eu is trivalent, with its 4f electrons held in the core, so their levels are left out of the gap. Our DFT code has no PAW file of Eu, Gd or Yb with 4f in the core, so VASP calculated these cells. The undoped ones are our DFT code's.", "check_against_measurements": "This method missed its check: for six elements, differences between mean shifts were 0.32 V off, where 0.25 was allowed and predicting no change gives 0.44. That supports a large change's direction, and not its size. The other quantities are unchecked. No measured shift was compared for Ce. No measured shift was compared for Eu.", "limits": "There is no silicon channel, gate metal or fixed charge, and the layer was put at the interface by hand. The potentials have no explicit long-range electrostatics. PET-MAD's energies favour large dipoles more than r²SCAN's do, so it probably exaggerates differences between layers. The slab's free faces can set its gap. The melt's height is fixed by an assumed volume for each oxide, which the added thickness mostly repeats.", "note": "This is one small glass. Its step scatters from glass to glass by 0.6 to 1.2 V, depending on the layer, so only the mean of many is a prediction. A state's shares are of its weight inside VASP's PAW spheres, and another division would give other shares.", "zero_of_the_shifts": "The blank only adds HfO₂ to HfO₂, which should shift nothing, yet its vacuum step lies 0.26 ± 0.05 V from that of the stack with no layer, for an unknown cause. So the zero of these shifts is unsure by about that much, and those from the blank were mostly more negative than the measured ones.", "threshold_shift_of_all_cells_V": {"mean": -0.483, "standard_error": 0.062, "cells": 123, "mean_from_the_stack_with_no_layer": -0.203}, "r2SCAN": {"vacuum_step_hafnia_less_silica_eV": -1.309, "slab_gap_eV": 1.425, "highest_filled_state_shares": {"O": 0.89, "Si": 0.0, "Hf": 0.09, "Ce": 0.02, "Eu": 0.0}, "lowest_empty_state_shares": {"O": 0.02, "Si": 0.0, "Hf": 0.0, "Ce": 0.97, "Eu": 0.0}, "threshold_shift_V": 0.575, "largest_force_left_eV_per_angstrom": 0.174, "dopants": {"Ce": {"effective_coordination_number": 5.42, "oxygen_bond_angstrom": 2.268, "share_of_its_oxygens_on_Si": 0.35, "share_of_its_oxygens_on_Hf": 0.65}, "Eu": {"effective_coordination_number": 4.89, "oxygen_bond_angstrom": 2.256, "share_of_its_oxygens_on_Si": 0.55, "share_of_its_oxygens_on_Hf": 0.55}}, "Si_O_Si_bridges": 40, "oxygens_on_one_Si": 16, "O_O_bonds": 0}, "structure_from_the_learned_potentials": {"cell_angstrom": [10.5, 10.5, 29.0], "elements": "O O Si O O O O O O O Si O O O Si Si O O Si Si O O Si Si O O Si O Si Si O Si Si Si Si Si O Si Si O Si O Si O O O O O Si O O O O O O Si O O O O O O O Si O O Si O O O O O O Hf Hf Hf O O O Hf O O O O O Hf O O O Hf Hf Hf O O O Hf O O O O O Hf O O O O O O O Hf O O O O Hf O Hf O O Hf Hf O O O Hf O O O O O Hf O Hf Hf Hf Hf O Hf O O O Hf O Hf Ce Ce O Eu O Ce O O Eu O O Ce O O Ce O O O O O Ce O O", "tags": "10100010110100101111011010000011100011111111101011110000100000100001011122112221211122111112122221211212212122121111121221112222222111121112222111111111111111111111111", "positions_angstrom": [[8.382, 9.018, 9.852], [10.096, 2.97, 5.927], [1.568, 9.768, 11.236], [10.276, 7.886, 8.05], [8.275, 9.634, 7.407], [0.673, 5.413, 7.169], [9.991, 2.053, 10.485], [6.567, 9.819, 5.262], [2.868, 6.434, 11.25], [1.72, 0.611, 12.141], [7.968, 6.648, 6.276], [9.405, 10.436, 16.179], [10.433, 0.871, 7.472], [6.603, 4.826, 8.268], [5.922, 6.193, 12.267], [10.237, 1.318, 5.917], [4.278, 5.618, 18.44], [8.801, 3.081, 12.753], [8.633, 2.449, 11.267], [2.077, 5.292, 10.369], [8.426, 7.992, 5.42], [3.849, 1.821, 11.022], [3.987, 5.568, 14.303], [3.906, 7.888, 7.826], [3.276, 4.358, 9.835], [9.047, 0.356, 5.293], [1.273, 0.52, 8.303], [5.052, 3.951, 6.446], [8.095, 9.594, 5.794], [8.754, 8.41, 8.359], [5.619, 3.484, 10.451], [3.802, 7.765, 10.954], [4.16, 3.0, 9.983], [2.573, 0.771, 5.763], [4.541, 2.48, 6.897], [5.128, 10.182, 5.927], [3.086, 9.144, 11.417], [2.171, 0.779, 13.704], [7.67, 9.86, 11.126], [4.711, 5.225, 12.861], [6.744, 4.479, 9.883], [5.123, 7.564, 11.871], [0.154, 9.461, 16.602], [1.166, 6.347, 9.56], [0.904, 1.172, 14.546], [2.347, 10.496, 7.198], [8.054, 3.66, 10.334], [4.578, 6.407, 7.677], [0.264, 3.044, 9.483], [0.513, 8.761, 11.866], [6.604, 5.782, 10.842], [5.924, 1.116, 14.333], [7.896, 7.128, 7.845], [5.435, 1.147, 6.609], [3.135, 2.264, 6.101], [9.962, 4.317, 6.889], [7.08, 6.281, 13.419], [4.354, 2.448, 8.504], [2.32, 7.533, 7.587], [6.473, 6.124, 5.919], [8.878, 5.3, 6.166], [1.109, 0.936, 5.082], [4.127, 8.141, 9.402], [0.96, 6.769, 8.063], [9.624, 3.639, 8.336], [4.681, 8.892, 6.812], [5.628, 5.337, 7.07], [1.472, 2.113, 8.851], [3.78, 10.468, 5.003], [8.142, 9.214, 12.513], [0.384, 8.338, 15.435], [1.286, 10.086, 9.626], [5.623, 5.642, 21.986], [6.878, 2.14, 23.568], [9.024, 4.443, 14.187], [5.791, 2.109, 19.894], [8.346, 5.644, 22.173], [5.624, 2.141, 21.986], [5.586, 0.391, 23.942], [3.132, 7.398, 18.75], [5.584, 7.397, 23.942], [10.104, 0.36, 20.278], [6.882, 3.806, 19.495], [9.822, 2.441, 18.085], [0.331, 3.893, 23.934], [9.462, 7.392, 22.461], [3.02, 9.886, 14.097], [2.742, 3.223, 16.66], [9.623, 3.93, 20.338], [3.311, 0.348, 18.409], [3.844, 8.947, 15.652], [6.88, 9.139, 23.568], [10.197, 8.643, 17.993], [3.098, 2.143, 22.182], [5.626, 9.137, 21.984], [9.461, 3.892, 22.46], [0.332, 0.392, 23.935], [6.962, 7.369, 19.956], [8.348, 9.141, 22.174], [4.342, 0.41, 20.25], [2.394, 5.437, 14.51], [4.21, 7.395, 22.472], [4.547, 8.994, 18.282], [8.028, 7.39, 23.991], [2.773, 3.892, 23.994], [4.465, 7.37, 20.35], [5.585, 3.895, 23.943], [6.943, 5.899, 17.924], [8.025, 3.892, 23.986], [1.623, 9.141, 23.567], [9.633, 5.711, 18.114], [0.331, 7.392, 23.935], [8.206, 7.554, 16.258], [7.851, 1.028, 11.262], [5.792, 5.636, 19.784], [4.854, 4.669, 15.37], [0.283, 2.271, 19.868], [0.374, 5.636, 21.978], [7.646, 4.554, 15.6], [1.624, 5.64, 23.566], [6.88, 5.642, 23.567], [2.701, 7.698, 16.752], [5.867, 8.878, 15.654], [4.501, 2.248, 18.318], [9.461, 0.393, 22.462], [3.096, 9.145, 22.182], [2.772, 0.393, 23.997], [3.096, 5.644, 22.18], [0.371, 2.14, 21.98], [8.027, 0.391, 23.989], [4.212, 0.393, 22.473], [2.244, 9.381, 19.282], [8.356, 7.409, 18.392], [0.436, 9.006, 19.907], [5.941, 9.196, 19.8], [4.212, 3.895, 22.47], [10.03, 6.111, 14.023], [3.102, 3.86, 18.622], [1.631, 3.938, 20.008], [0.373, 9.138, 21.98], [8.344, 2.141, 22.173], [1.625, 2.142, 23.566], [2.77, 7.392, 23.995], [0.402, 5.571, 19.759], [0.994, 6.066, 15.972], [6.526, 6.566, 15.659], [6.876, 0.499, 19.948], [9.757, 8.232, 13.462], [1.462, 10.368, 16.948], [4.688, 2.416, 15.715], [4.437, 3.891, 20.356], [10.263, 3.95, 15.669], [0.844, 2.054, 16.455], [4.399, 7.111, 14.687], [1.766, 5.549, 18.055], [4.958, 0.646, 12.419], [1.612, 7.179, 20.06], [1.92, 1.806, 18.76], [7.206, 10.427, 16.366], [6.9, 1.974, 16.954], [6.032, 9.933, 11.061], [3.41, 1.87, 13.85], [0.9, 4.151, 10.536], [7.329, 9.187, 18.208], [8.231, 3.858, 17.688], [9.6, 7.396, 20.239], [4.117, 0.361, 16.501]]}, "structure_after_r2SCAN": {"cell_angstrom": [10.5, 10.5, 29.0], "elements": "O O Si O O O O O O O Si O O O Si Si O O Si Si O O Si Si O O Si O Si Si O Si Si Si Si Si O Si Si O Si O Si O O O O O Si O O O O O O Si O O O O O O O Si O O Si O O O O O O Hf Hf Hf O O O Hf O O O O O Hf O O O Hf Hf Hf O O O Hf O O O O O Hf O O O O O O O Hf O O O O Hf O Hf O O Hf Hf O O O Hf O O O O O Hf O Hf Hf Hf Hf O Hf O O O Hf O Hf Ce Ce O Eu O Ce O O Eu O O Ce O O Ce O O O O O Ce O O", "tags": "10100010110100101111011010000011100011111111101011110000100000100001011122112221211122111112122221211212212122121111121221112222222111121112222111111111111111111111111", "positions_angstrom": [[8.266, 8.973, 9.832], [10.096, 2.97, 5.927], [1.415, 9.645, 11.121], [10.276, 7.886, 8.05], [8.275, 9.634, 7.407], [0.673, 5.413, 7.169], [9.915, 2.029, 10.494], [6.567, 9.819, 5.262], [2.834, 6.367, 11.253], [1.615, 0.532, 11.935], [7.968, 6.648, 6.276], [8.933, 10.301, 15.883], [10.433, 0.871, 7.472], [6.603, 4.826, 8.268], [5.871, 6.16, 12.152], [10.237, 1.318, 5.917], [3.614, 5.466, 18.151], [8.486, 2.956, 12.685], [8.489, 2.367, 11.17], [2.001, 5.256, 10.365], [8.426, 7.992, 5.42], [3.772, 1.881, 11.032], [3.671, 5.439, 14.0], [3.906, 7.888, 7.826], [3.165, 4.339, 9.743], [9.047, 0.356, 5.293], [1.273, 0.52, 8.303], [5.052, 3.951, 6.446], [8.095, 9.594, 5.794], [8.754, 8.41, 8.359], [5.517, 3.587, 10.459], [3.736, 7.703, 10.927], [4.101, 3.027, 9.961], [2.573, 0.771, 5.763], [4.541, 2.48, 6.897], [5.128, 10.182, 5.927], [2.938, 9.034, 11.386], [1.811, 0.629, 13.551], [7.419, 9.851, 10.986], [4.694, 5.154, 12.726], [6.698, 4.48, 9.849], [5.067, 7.551, 11.85], [-0.375, 9.255, 16.322], [1.129, 6.344, 9.568], [0.427, 0.94, 14.218], [2.347, 10.496, 7.198], [7.976, 3.61, 10.254], [4.578, 6.407, 7.677], [0.216, 3.015, 9.507], [0.307, 8.686, 11.715], [6.619, 5.826, 10.754], [5.559, 0.951, 14.216], [7.896, 7.128, 7.845], [5.435, 1.147, 6.609], [3.135, 2.264, 6.101], [9.962, 4.317, 6.889], [7.052, 6.18, 13.297], [4.354, 2.448, 8.504], [2.32, 7.533, 7.587], [6.473, 6.124, 5.919], [8.878, 5.3, 6.166], [1.109, 0.936, 5.082], [4.099, 8.114, 9.407], [0.96, 6.769, 8.063], [9.624, 3.639, 8.336], [4.681, 8.892, 6.812], [5.628, 5.337, 7.07], [1.449, 2.081, 8.912], [3.78, 10.468, 5.003], [7.745, 9.216, 12.417], [-0.118, 8.102, 15.212], [1.223, 9.979, 9.528], [4.921, 5.485, 21.637], [6.176, 1.983, 23.218], [8.503, 4.458, 13.952], [5.098, 1.978, 19.566], [7.644, 5.488, 21.824], [4.922, 1.984, 21.636], [4.884, 0.235, 23.593], [2.44, 7.224, 18.447], [4.882, 7.24, 23.593], [9.449, 0.201, 19.941], [6.166, 3.695, 19.231], [9.13, 2.249, 17.759], [-0.371, 3.736, 23.585], [8.76, 7.236, 22.111], [2.603, 9.727, 13.978], [2.068, 3.261, 16.362], [8.919, 3.75, 19.978], [2.626, 0.209, 18.095], [3.381, 8.791, 15.551], [6.178, 8.982, 23.218], [9.584, 8.522, 17.723], [2.396, 1.986, 21.833], [4.924, 8.981, 21.635], [8.759, 3.736, 22.11], [-0.37, 0.235, 23.586], [6.283, 7.264, 19.678], [7.646, 8.985, 21.825], [3.662, 0.252, 19.896], [2.09, 5.195, 13.98], [3.508, 7.238, 22.123], [3.865, 8.79, 17.857], [7.326, 7.234, 23.641], [2.071, 3.736, 23.645], [3.781, 7.245, 20.005], [4.883, 3.738, 23.594], [6.294, 5.82, 17.672], [7.323, 3.736, 23.637], [0.921, 8.985, 23.218], [8.926, 5.569, 17.91], [-0.371, 7.236, 23.586], [7.716, 7.442, 16.041], [7.705, 0.973, 11.04], [5.116, 5.524, 19.483], [4.397, 4.549, 15.177], [-0.406, 2.102, 19.529], [-0.328, 5.48, 21.629], [7.154, 4.455, 15.415], [0.922, 5.484, 23.217], [6.178, 5.486, 23.218], [2.164, 7.402, 16.405], [5.383, 8.793, 15.381], [3.794, 2.145, 18.003], [8.759, 0.237, 22.112], [2.394, 8.988, 21.832], [2.07, 0.236, 23.648], [2.394, 5.487, 21.831], [-0.331, 1.984, 21.631], [7.325, 0.234, 23.64], [3.51, 0.237, 22.124], [1.618, 9.21, 18.978], [7.74, 7.306, 18.164], [-0.186, 8.858, 19.608], [5.248, 9.056, 19.458], [3.51, 3.738, 22.121], [9.804, 5.909, 13.731], [2.412, 3.749, 18.342], [0.921, 3.765, 19.691], [-0.329, 8.981, 21.63], [7.642, 1.985, 21.824], [0.923, 1.985, 23.217], [2.068, 7.236, 23.646], [-0.264, 5.424, 19.47], [0.708, 5.747, 15.557], [6.041, 6.47, 15.481], [6.163, 0.357, 19.602], [9.385, 8.054, 13.197], [0.975, 10.129, 16.638], [4.192, 2.334, 15.59], [3.729, 3.734, 20.036], [9.768, 3.904, 15.4], [0.207, 1.918, 16.126], [3.959, 6.988, 14.466], [1.106, 5.44, 17.808], [4.596, 0.421, 12.324], [0.934, 7.034, 19.773], [1.229, 1.653, 18.4], [6.715, 10.356, 16.071], [6.261, 1.902, 16.783], [5.783, 9.967, 10.848], [3.004, 1.739, 13.798], [0.822, 4.134, 10.569], [6.656, 9.039, 17.894], [7.608, 3.761, 17.51], [8.934, 7.278, 19.939], [3.585, 0.265, 16.274]]}, "run_times": ["melt and quench of 2 cells with the learned potential PET-MAD, 64 runs (167 atoms): 2,068 to 5,262 s each on 4 vCPUs (AMD EPYC, Intel Xeon).", "r²SCAN relaxation in VASP, 128 runs (167 atoms): 1,281 to 13,931 s each on 16 vCPUs (AMD EPYC, Intel Xeon).", "HSE06 single point in VASP, 4 runs (167 atoms): 1,666 to 3,541 s each on 16 vCPUs (AMD EPYC, Intel Xeon)."]}